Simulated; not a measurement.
{"material": "A free film of polar orthorhombic (Pca2₁) HfO2 with (001) faces, 6 layers of cations thick, at its crystal's own lattice, with 2 × (O added as a peroxide) on each face of the cell", "series": ["A free film of polar orthorhombic (Pca2₁) HfO2 with (001) faces, 6 layers of cations thick, at its crystal's own lattice, with both faces ended alike. What changes is the ending.", "A free film of HfO2 with faces that come from the fluorite cube's {100}, 6 layers of cations thick, at its crystal's own lattice, with 2 × (O added as a peroxide) on each face of the cell. What changes is the phase and its face.", "A free film of polar orthorhombic (Pca2₁) HfO2 with (001) faces, 6 layers of cations thick, at its crystal's own lattice, with n × (O added as a peroxide) on each face of the cell. What changes is the number n.", "A free film of a compound in the phase polar orthorhombic (Pca2₁) with (001) faces, 6 layers of cations thick, at its crystal's own lattice, with 2 × (O added as a peroxide) on each face of the cell. What changes is the compound."], "method": "Plane-wave PAW DFT in VASP 6.6.1, with static nuclei and a 600 eV cutoff, on a neutral periodic film of Hf12O28 with 14 Å of vacuum and a dipole correction. It was cut from the crystal's r²SCAN+rVV10 structure (indexed on a cell of 5.225, 5.015 and 5.038 Å at 90.0°, 90.0° and 90.0°), with a face of 5.015 × 5.225 Å at 90.0°. Energies are on a 2×2 k-mesh that is shifted off Γ. Levels are on a 2×2 one with Γ, which can miss a band's edge, and so are HSE06's energies, as differences from r²SCAN+rVV10's. One-shot HSE06 is HSE06's energy and levels on r²SCAN+rVV10's orbitals, without self-consistency. There is no vibrational energy, substrate or electrode. The learned potential PET-MAD, with an electrostatic term of ours, relaxed 798 arrangements of a face on 1 cut of the crystal, with the inside held, and then 43 whole films. It also relaxed 2 starts made from the forms that like films take at another thickness or strain, in a smaller cell or in a like compound. This film comes from such a start. With steps from PET-MAD, r²SCAN+rVV10 relaxed 4 structures, and this is the lowest. The others ended +0.13, +0.34 and +1.06 eV from it. One that only DFT keeps may have little or no barrier against leaving its phase. No larger cell was searched, and no other phase unless this film or a like one fell into it. Every atom was free, with no symmetry. The other functionals' values are single points on that structure and on its crystal's. By our own marks, a film keeps its phase if at most a twentieth of its middle layers' bonds break, as few are new, and as vectors they lie within 0.35 Å of the crystal's on average. A bond that moves by over 1.2 Å counts as broken.", "known_errors": ["We have no measured energy for this sort of ending.", "The crystals' ionisation energies in HSE06, one-shot or self-consistent, against 9 from photoemission on oxides and GaN: 7% off on average (our mark is 10%), and 3 are too large in size; the changes between them are 71% off (mark 50%), and 24 of 27 go the right way. This missed our marks.", "A search with twice the effort, from another seed, found a lower form, by over 0.02 J/m², in 3 of 34 films with an ending or moved ions that keep their phase. The largest gain was 0.09 J/m², or 8% of their mean surface energy.", "The records give the forms so found, but a film with no such start may have missed as much.", "In PBEsol, Quantum ESPRESSO's energies for each area differ from VASP's by 1.1% on average, in 82 of our bare films.", "On average over the 348 of our bare HfO2 films that had both, one-shot HSE06 differs from self-consistent HSE06 by 0.3% in the energy for each area, +0.05 eV (+0.6%) in the ionisation energy and +0.13 eV (+2.5%) in the gap.", "Another code, our DFT code, with its own PAW files, puts the polar, antipolar and tetragonal crystals' r²SCAN+rVV10 energies over the monoclinic's within 2.1 meV per cation of VASP's, and within 3.5%."], "doubts": ["Some of these results are doubtful; see the notes after them."], "thickness_at_the_crystal's_density_nm": 1.51, "r²SCAN+rVV10_phase": "Of the 42 bonds that its middle has as cut, it has broken 9, and it has made 5 new. As vectors they lie 0.83 Å from the crystal's. The coordination there is 6.6. So it has left its phase, as it was cut. Of the compound's crystals that we calculated, each turned and strained to fit, the nearest to its middle is monoclinic (P2₁/c), with the atoms a root-mean-square 0.19 Å off, and the next is non-polar orthorhombic (Pbcn), at 0.33 Å. That is no close fit.", "energies": {"about": "The film's energy over that of its crystal and the gases, for the area of its two faces, so it's their mean. The cell takes up 2 O2, as free molecules at 0 K.", "excess_energy_J_per_m2": {"r²SCAN+rVV10": 2.169, "r²SCAN": 1.973, "PBEsol": 1.727, "LDA": 1.692, "one-shot HSE06": 1.95, "HSE06": 1.935, "spread_as_percent_of_the_main_value": 22}, "the_compound's_usual_phase": "monoclinic (P2₁/c)", "the_film's_energy_over_that_phase's_crystal_and_the_gases_meV_per_cation": {"r²SCAN+rVV10": 636.0, "r²SCAN": 599.4, "PBEsol": 530.7, "LDA": 509.7, "one-shot HSE06": 603.3, "HSE06": 599.8}, "its_own_crystal's_part_of_that_meV_per_cation": {"r²SCAN+rVV10": 44.8, "r²SCAN": 61.7, "PBEsol": 60.0, "LDA": 48.6, "one-shot HSE06": 71.9, "HSE06": 72.4}, "coverage": "7.63 × (O added as a peroxide) per nm²", "energy_of_the_change_from_the_bare_film_eV": {"for": "each (O added as a peroxide)", "r²SCAN+rVV10": 0.228, "r²SCAN": 0.33, "PBEsol": 0.187, "LDA": -0.098, "one-shot HSE06": 0.464, "HSE06": 0.457, "methods_agree_on_the_sign": "no"}}, "r²SCAN+rVV10_stress": {"about": "The film's stress beyond its crystal's, as the mean of its two faces. It's positive where a face would shrink, and x is along the cell's first axis.", "excess_stress_N_per_m": {"xx": -2.22, "yy": 2.8, "xy": -2.47}}, "r²SCAN+rVV10_polarisation": {"the_crystal's_bound_charge_by_formal_charges": "0.91 e on each face of the cell (56 μC/cm²), positive on the bottom"}, "levels_eV": {"the_top's_vacuum_over_the_bottom's": {"r²SCAN+rVV10": 0.0, "r²SCAN": 0.0, "PBEsol": 0.0, "LDA": 0.0, "HSE06": 0.0}, "about_the_edges": "Against the vacuum beside each face. The film's own edges are its last filled and first empty levels, wherever in the film they lie.", "the_film's_own_edges": {"r²SCAN+rVV10": {"top": {"ionisation_energy": 7.7, "electron_affinity": 4.06}, "bottom": {"ionisation_energy": 7.7, "electron_affinity": 4.06}, "gap": 3.64}, "one-shot HSE06": {"top": {"ionisation_energy": 8.57, "electron_affinity": 3.57}, "bottom": {"ionisation_energy": 8.57, "electron_affinity": 3.57}, "gap": 5.0}, "HSE06": {"top": {"ionisation_energy": 8.59, "electron_affinity": 3.74}, "bottom": {"ionisation_energy": 8.59, "electron_affinity": 3.74}, "gap": 4.84}}, "a_triplet's_energy_over_this_state_in_r²SCAN+rVV10": "about 3.1. "}, "r²SCAN+rVV10_structure": {"about": "Coordinations are Hoppe's effective ones, with their weighted bond lengths. An anion's charge is Bader's, with its hydrogens'. A face's anions are those down to 1.2 Å under its outer layer of cations.", "space_group_within_0.05_A": "P-1", "its_cut_leaves_two_like_faces": false, "the_crystal": {"coordination": 6.8, "bond_A": 2.131, "bader_charge_e": 2.66, "anions": ["4 O on 3 cations at 2.10 Å, -1.32 e", "4 O on 4 cations at 2.17 Å, -1.34 e"]}, "layers_of_cations_from_the_top": {"coordination": [6.6, 6.5, 6.6, 6.6, 6.5, 6.6], "bond_A": [2.099, 2.119, 2.121, 2.121, 2.119, 2.099], "bader_charge_e": [2.61, 2.66, 2.65, 2.65, 2.66, 2.61]}, "spacings_between_them_A": [2.625, 2.633, 2.629, 2.633, 2.625], "their_changes_from_the_crystal's_percent": [4.2, 4.5, 4.4, 4.5, 4.2], "each_face's_anions_and_any_foreign_ones_inside": {"top": ["1 O on 3 cations at 2.05 Å, -1.28 e", "1 O on 4 cations at 2.22 Å, -1.36 e", "1 O of a peroxide on 1 cation at 2.01 Å, -0.51 e", "3 O of a peroxide on 2 cations at 2.13 Å, -0.69 e"], "bottom": ["1 O on 3 cations at 2.05 Å, -1.28 e", "1 O on 4 cations at 2.22 Å, -1.36 e", "1 O of a peroxide on 1 cation at 2.01 Å, -0.51 e", "3 O of a peroxide on 2 cations at 2.13 Å, -0.69 e"]}, "cell_A": [[5.015, 0.0, 0.0], [0.0, 5.225, 0.0], [0.0, 0.0, 30.7]], "fractional_positions": {"O": "0.4126 0.5994 0.7726; 0.8560 0.8988 0.7510; 0.0715 0.0998 0.7484; 0.4613 0.4240 0.7357; 0.9669 0.5003 0.6916; 0.4897 0.8900 0.6788; 0.9915 0.9720 0.6637; 0.5516 0.3512 0.6507; 0.0491 0.4175 0.6074; 0.4999 0.8008 0.5911; 0.9972 0.8792 0.5803; 0.4507 0.2641 0.5640; 0.9498 0.3272 0.5220; 0.4981 0.7098 0.5050; 0.0016 0.7906 0.4950; 0.5499 0.1732 0.4780; 0.0489 0.2363 0.4360; 0.5025 0.6212 0.4197; 0.9997 0.6996 0.4089; 0.4505 0.0829 0.3926; 0.9480 0.1492 0.3493; 0.5081 0.5284 0.3363; 0.0099 0.6104 0.3212; 0.5327 0.0001 0.3084; 0.0383 0.0765 0.2643; 0.4280 0.4006 0.2516; 0.6436 0.6016 0.2490; 0.0870 0.9010 0.2274", "Hf": "0.2089 0.7431 0.7217; 0.7419 0.1893 0.7065; 0.7879 0.6638 0.6350; 0.2903 0.1078 0.6221; 0.2091 0.5758 0.5497; 0.7097 0.0157 0.5359; 0.7899 0.4848 0.4641; 0.2906 0.9246 0.4503; 0.2093 0.3926 0.3779; 0.7117 0.8366 0.3650; 0.7576 0.3111 0.2935; 0.2906 0.7573 0.2783"}}, "notes_on_the_results": {"doubts": ["This film has left the phase that it was cut from, so its values are those of the lowest form that was found, and its energy for each area isn't that phase's surface energy. ", "The bare film leaves this phase, so the energy of the change from it includes that, and is only rough. "]}, "run_times": ["a crystal's r²SCAN+rVV10 relaxation in VASP, with steps from PET-MAD, 6 runs (12 atoms): 264 to 519 s each on 8 vCPUs (AMD EPYC).", "a search of the faces with the learned potential PET-MAD, 5 runs (36 to 40 atoms): 310 to 597 s each on 16 vCPUs (AMD EPYC, Intel Xeon).", "a film's r²SCAN+rVV10 relaxation in VASP, with steps from PET-MAD, 18 runs (36 to 40 atoms): 500 to 3,785 s each on 16 vCPUs (AMD EPYC, Intel Xeon).", "relaxations with the learned potential PET-MAD, 3 runs (36 to 40 atoms): 36 to 85 s each on 8 vCPUs (AMD EPYC, Intel Xeon).", "a film's single points in VASP, in r²SCAN+rVV10, r²SCAN, PBEsol and the LDA, with Bader's charges by critic2, 2 runs (36 to 40 atoms): 592 to 642 s each on 16 vCPUs (AMD EPYC).", "a film's r²SCAN+rVV10 single point in VASP, as a triplet (40 atoms): 1,248 s on 16 vCPUs (AMD EPYC).", "a film's one-shot HSE06 single point in VASP, after one in r²SCAN+rVV10, 2 runs (36 to 40 atoms): 302 to 444 s each on 16 vCPUs (AMD EPYC).", "a film's HSE06 single point in VASP, after one in r²SCAN+rVV10, 2 runs (36 to 40 atoms): 1,267 to 1,877 s each on 32 vCPUs (AMD EPYC, Intel Xeon).", "a crystal's single points in VASP, in r²SCAN+rVV10, r²SCAN, PBEsol and the LDA, with Bader's charges by critic2, 2 runs (12 atoms): 144 to 257 s each on 8 vCPUs (AMD EPYC).", "a crystal's one-shot HSE06 single point in VASP, after one in r²SCAN+rVV10, 3 runs (12 atoms): 109 to 135 s each on 8 vCPUs (AMD EPYC).", "a crystal's HSE06 single point in VASP, after one in r²SCAN+rVV10 (12 atoms): 427 s on 16 vCPUs (AMD EPYC).", "a crystal's HSE06 single point in VASP, after one in r²SCAN+rVV10, 2 runs (12 atoms): 583 to 599 s each on 32 vCPUs (AMD EPYC).", "a crystal's r²SCAN+rVV10 relaxation in VASP, with steps from PET-MAD, 3 runs (12 to 24 atoms): 415 to 482 s each on 16 vCPUs (AMD EPYC).", "a crystal's single points in VASP, in r²SCAN+rVV10, r²SCAN, PBEsol and the LDA, with Bader's charges by critic2 (12 atoms): 176 s on 16 vCPUs (AMD EPYC).", "a film's relaxation in VASP, with steps from PET-MAD, with no result: 3,354 s on 16 vCPUs (Intel Xeon).", "a molecule's r²SCAN+rVV10 relaxation in VASP, with steps from PET-MAD, and its single points in the other functionals (2 atoms): 832 s on 16 vCPUs (AMD EPYC)."]}